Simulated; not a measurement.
{"formula": "BP", "crystal": "BP", "space_group": "F-43m", "property": "how much a point defect lowers the lattice thermal conductivity", "of": {"defect": "W on B's site", "site": "4a (0, 0, 0)", "charge": -1, "unpaired_electrons": 0, "guest's_distance_from_that_site_in_r²SCAN_Å": 0.0, "masses_amu": {"W": 183.8, "B": 10.8}, "1e20_per_cm3_as_percent_of_the_atoms": 0.12}, "series": ["Defects on B's site in BP, at a charge of −1, as scatterers of heat", "W on B's site in BP, at each charge, as a scatterer of heat", "W on B's site in different crystals, at a charge of −1, as a scatterer of heat"], "method": {"programs": "VASP 6.6.1 for the forces, phono3py 4.13 for three-phonon scattering and the Boltzmann equation, FourPhonon 1.3 for four-phonon scattering, and our own scripts for the sum over the three lowest branches, isotope scattering (by Tamura's formula), relaxations, force constants and T-matrix", "steps": ["The defect's spin and starting structure were taken from a separate search of ours in VASP, among several structures. By that search's energies in r²SCAN, set against HSE06's band edges, this is its stable charge for Fermi levels from 1.52 to 1.96 eV above the valence-band top, in a gap of 1.96 eV.", "It was relaxed in r²SCAN in supercells of 64 and 216 sites, and from r²SCAN's structure in HSE06 and in PBEsol in 64, each at that method's own lattice constants, in a uniform background charge. Since one k-point can distort a defect in the small supercell, r²SCAN relaxed it there with 4 symmetric ones, and the force that one alone then leaves was taken out of the other two methods' relaxations. Its distances and stretching constants are given for the large supercell in r²SCAN, and for the small one in the other two.", "In each of those, force constants were calculated for the guest and its first neighbours, and for any far-moved or spin-bearing atoms and their neighbours, by moves of ±0.02 Å, with symmetry used for equivalent atoms. In r²SCAN's small supercell that was done for the nearest 17 atoms, out to about the second neighbours, and every method takes the outer ones' part from there. HSE06 and PBEsol take the change from the small supercell to the large one from r²SCAN. Further out, to about 9 Å, the change in the force constants comes from the defect's strain and the pure crystal's third-order constants.", "Each phonon's rate of scattering is the T-matrix's, which holds to all orders for one defect in an endless crystal (after Mingo and others, 2010). It's averaged over the defect's orientations, multiplied by the concentration, and added to the phonon's other rates. A rate that is given for a frequency is a weighted mean over the phonons within about 12% of it, each scaled to it as the fourth power (or within about 20% and as the square, for the pure crystal's). So near a sharp resonance it can be far from the rate at that very frequency. Mass and bonds interfere, so their separate parts don't add up to the whole. A resonance here is a frequency at which one scattering channel's phase shift rises through an odd multiple of π/2, where that channel scatters as strongly as it can. It may be sharp or very broad, and is counted only if the shift goes on by at least 0.1π before it falls back. The shifts are found with the crystal's spectrum smoothed over about 0.2% of its highest frequency, so a resonance that needs a sharper feature of that spectrum, such as a flat band's edge, isn't counted. In 200 tests on coarser grids of frequencies and wavevectors, 96% gave the same result within 3%. In the others the lowest resonance moved by up to 60%, or was found on only one grid.", "The pure crystal was relaxed in each method, at 0 K and with no thermal expansion. HSE06's was relaxed in r²SCAN with the hybrid's change in the forces and stress added, as found in a supercell of 64 atoms.", "Its harmonic force constants come from moving each atom by ±0.02 Å, in r²SCAN in a supercell of 216 atoms. HSE06's and PBEsol's are those, plus the method's own difference from r²SCAN in 64 atoms. Each supercell has one k-point, away from Γ, and a cutoff of 420 eV. The dipoles' long-range part has VASP's Born charges in PBEsol, and the electronic permittivity in r²SCAN from our DFT code.", "Its third- and fourth-order constants were fitted to the forces in small, randomly shaken supercells, in r²SCAN and in PBEsol. HSE06 has no fit of its own. It takes r²SCAN's, with the third order multiplied by 1.04, the ratio of the two methods' cubic forces in one shaken supercell.", "The conductivity is the lattice's alone, with three-phonon, four-phonon and natural isotope scattering, and is a mean over directions unless one is named. Relaxation times were summed over a mesh of 29,791 wavevectors, except in the three lowest branches, which our own script summed over 6,000 distinct ones that crowd towards Γ. There the three- and four-phonon rates are interpolated, with the three-phonon ones near Γ calculated on meshes two and four times as fine. For longer waves than were calculated, both are taken to fall as the square of the frequency. What the full solution of the Boltzmann equation adds to the relaxation times' result was taken from a mesh of 9,261 wavevectors, and the tunnelling between branches was added."], "known_error": "This method missed our pass mark against measurements at 300 K. For 11 impurities that give few free carriers, r²SCAN's added thermal resistivity is typically off by a factor of 1.6, either way, where the mark was 1.5. The worst three are off by 2.5 to 3, and the conductivity itself typically by 22%. Of 21 pairs of their samples that differ clearly, 15 are in the right order. A twelfth impurity gave no result. It's much worse for dopants that give free carriers. For five in Si, 3C-SiC and GaN, the measured added resistivity is typically four times r²SCAN's, and can be far more, probably because the carriers' own scattering is left out. So these values aren't those of a crystal with that many free carriers. The change in the force constants is cut off beyond the nearest atoms, in every method alike. Against r²SCAN's own forces for a frozen sound wave, on ten dopants, that put the bonds' part of the scattering off by about 10% in the middle of the acoustic band, and by a typical factor of 1.5 (2.7 at worst) at the lowest frequencies tested, either way. Against published calculations of 12 defects, r²SCAN's added resistivity is within 40% for nine. For three shallow dopants it's about two to four times smaller than theirs, which we haven't explained."}, "results": {"r²SCAN": {"mean_conductivity_at_300_K_without_free_carriers_W_per_m_K": {"pure": 452, "1e17 per cm³": 443, "1e18 per cm³": 402, "1e19 per cm³": 278, "1e20 per cm³": 110, "1e21 per cm³": 28.8}, "defects_per_cm3_that_lower_it_by": {"a tenth": 8.7e+17, "half": 2e+19}, "with_1e20_defects_per_cm3": {"fall_at_300_K_percent": 76, "added_thermal_resistivity_at_300_K_m_K_per_kW": 6.8, "conductivity_at_300_K_with_part_of_the_scattering_W_per_m_K": {"the change of mass alone": 123, "the change of the bonds alone": 216}, "other_conductivities_W_per_m_K": {"at 200 K": {"pure": 903, "with_defects": 148}, "at 400 K": {"pure": 297, "with_defects": 90.8}, "at 600 K": {"pure": 177, "with_defects": 69.3}, "with boundaries that limit free paths to 20 nm, at 300 K": {"pure": 34.1, "with_defects": 25.0}, "with boundaries that limit free paths to 100 nm, at 300 K": {"pure": 105, "with_defects": 51.2}, "with boundaries that limit free paths to 1000 nm, at 300 K": {"pure": 272, "with_defects": 75.1}}, "below_which_half_of_the_heat_is_carried_by_relaxation_times_at_300_K": {"frequency_THz": {"pure": 5.7}, "free_path_nm": {"pure": 540}}, "mean_scattering_rates_of_phonons_at_300_K_per_ns": {"1.5 THz": {"by_the_defects": 1.8, "by_their_mass_alone": 1.5, "by_their_bonds_alone": 0.083, "in_the_pure_crystal": 2.3}, "2 THz": {"by_the_defects": 8.9, "by_their_mass_alone": 6.7, "by_their_bonds_alone": 0.26, "in_the_pure_crystal": 4.8}, "3 THz": {"by_the_defects": 600, "by_their_mass_alone": 150, "by_their_bonds_alone": 1.4, "in_the_pure_crystal": 7.2}, "4 THz": {"by_the_defects": 190, "by_their_mass_alone": 670, "by_their_bonds_alone": 4.7, "in_the_pure_crystal": 6.8}, "6 THz": {"by_the_defects": 83, "by_their_mass_alone": 78, "by_their_bonds_alone": 71, "in_the_pure_crystal": 15}, "8 THz": {"by_the_defects": 160, "by_their_mass_alone": 69, "by_their_bonds_alone": 180, "in_the_pure_crystal": 36}}}, "lowest_resonance": {"frequency_THz": 3.3}, "the_guest's_neighbours": [{"to": "4 P", "distance_Å": 2.22, "stretching_constant_eV_per_Å2": 20.3}], "B's_neighbours_in_the_pure_crystal": [{"to": "4 P", "distance_Å": 1.96, "stretching_constant_eV_per_Å2": 9.3}], "principal_stiffnesses_against_moving_that_atom_alone_eV_per_Å2": {"W": [33.9, 33.9, 33.9], "B in the pure crystal": [19.9, 19.9, 19.9]}}, "HSE06": {"mean_conductivity_at_300_K_without_free_carriers_W_per_m_K": {"pure": 513, "1e17 per cm³": 504, "1e18 per cm³": 459, "1e19 per cm³": 311, "1e20 per cm³": 118, "1e21 per cm³": 30.7}, "defects_per_cm3_that_lower_it_by": {"a tenth": 9.2e+17, "half": 1.8e+19}, "with_1e20_defects_per_cm3": {"fall_at_300_K_percent": 77, "added_thermal_resistivity_at_300_K_m_K_per_kW": 6.5, "conductivity_at_300_K_with_part_of_the_scattering_W_per_m_K": {"the change of mass alone": 133, "the change of the bonds alone": 224}, "other_conductivities_W_per_m_K": {"at 200 K": {"pure": 1010, "with_defects": 158}, "at 400 K": {"pure": 339, "with_defects": 97.9}, "at 600 K": {"pure": 202, "with_defects": 75.5}, "with boundaries that limit free paths to 20 nm, at 300 K": {"pure": 35.3, "with_defects": 25.7}, "with boundaries that limit free paths to 100 nm, at 300 K": {"pure": 112, "with_defects": 53.3}, "with boundaries that limit free paths to 1000 nm, at 300 K": {"pure": 305, "with_defects": 78.9}}, "below_which_half_of_the_heat_is_carried_by_relaxation_times_at_300_K": {"frequency_THz": {"pure": 5.9}, "free_path_nm": {"pure": 550}}, "mean_scattering_rates_of_phonons_at_300_K_per_ns": {"1.5 THz": {"by_the_defects": 1.8, "by_their_mass_alone": 1.5, "by_their_bonds_alone": 0.093, "in_the_pure_crystal": 2.2}, "2 THz": {"by_the_defects": 9.2, "by_their_mass_alone": 6.5, "by_their_bonds_alone": 0.3, "in_the_pure_crystal": 4.2}, "3 THz": {"by_the_defects": 750, "by_their_mass_alone": 140, "by_their_bonds_alone": 1.6, "in_the_pure_crystal": 6.2}, "4 THz": {"by_the_defects": 150, "by_their_mass_alone": 690, "by_their_bonds_alone": 5.4, "in_the_pure_crystal": 6.6}, "6 THz": {"by_the_defects": 88, "by_their_mass_alone": 79, "by_their_bonds_alone": 100, "in_the_pure_crystal": 12}, "8 THz": {"by_the_defects": 170, "by_their_mass_alone": 70, "by_their_bonds_alone": 190, "in_the_pure_crystal": 32}}}, "lowest_resonance": {"frequency_THz": 3.2}, "the_guest's_neighbours": [{"to": "4 P", "distance_Å": 2.21, "stretching_constant_eV_per_Å2": 21.4}], "B's_neighbours_in_the_pure_crystal": [{"to": "4 P", "distance_Å": 1.96, "stretching_constant_eV_per_Å2": 10.1}], "principal_stiffnesses_against_moving_that_atom_alone_eV_per_Å2": {"W": [34.2, 34.2, 34.2], "B in the pure crystal": [21.0, 21.0, 21.0]}}, "PBEsol": {"mean_conductivity_at_300_K_without_free_carriers_W_per_m_K": {"pure": 475, "1e17 per cm³": 467, "1e18 per cm³": 426, "1e19 per cm³": 290, "1e20 per cm³": 112, "1e21 per cm³": 29.5}, "defects_per_cm3_that_lower_it_by": {"a tenth": 9.5e+17, "half": 1.9e+19}, "with_1e20_defects_per_cm3": {"fall_at_300_K_percent": 76, "added_thermal_resistivity_at_300_K_m_K_per_kW": 6.8, "conductivity_at_300_K_with_part_of_the_scattering_W_per_m_K": {"the change of mass alone": 124, "the change of the bonds alone": 203}, "other_conductivities_W_per_m_K": {"at 200 K": {"pure": 938, "with_defects": 151}, "at 400 K": {"pure": 314, "with_defects": 91.8}, "at 600 K": {"pure": 187, "with_defects": 70.3}, "with boundaries that limit free paths to 20 nm, at 300 K": {"pure": 33.5, "with_defects": 24.5}, "with boundaries that limit free paths to 100 nm, at 300 K": {"pure": 104, "with_defects": 50.4}, "with boundaries that limit free paths to 1000 nm, at 300 K": {"pure": 280, "with_defects": 74.6}}, "below_which_half_of_the_heat_is_carried_by_relaxation_times_at_300_K": {"frequency_THz": {"pure": 5.5}, "free_path_nm": {"pure": 600}}, "mean_scattering_rates_of_phonons_at_300_K_per_ns": {"1.5 THz": {"by_the_defects": 2.2, "by_their_mass_alone": 1.7, "by_their_bonds_alone": 0.12, "in_the_pure_crystal": 2.5}, "2 THz": {"by_the_defects": 13, "by_their_mass_alone": 7.9, "by_their_bonds_alone": 0.37, "in_the_pure_crystal": 4.5}, "3 THz": {"by_the_defects": 1000, "by_their_mass_alone": 220, "by_their_bonds_alone": 2.0, "in_the_pure_crystal": 5.9}, "4 THz": {"by_the_defects": 85, "by_their_mass_alone": 470, "by_their_bonds_alone": 7.3, "in_the_pure_crystal": 6.4}, "6 THz": {"by_the_defects": 120, "by_their_mass_alone": 66, "by_their_bonds_alone": 200, "in_the_pure_crystal": 13}, "8 THz": {"by_the_defects": 160, "by_their_mass_alone": 66, "by_their_bonds_alone": 170, "in_the_pure_crystal": 41}}}, "lowest_resonance": {"frequency_THz": 3.0}, "the_guest's_neighbours": [{"to": "4 P", "distance_Å": 2.22, "stretching_constant_eV_per_Å2": 20.7}], "B's_neighbours_in_the_pure_crystal": [{"to": "4 P", "distance_Å": 1.96, "stretching_constant_eV_per_Å2": 9.5}], "principal_stiffnesses_against_moving_that_atom_alone_eV_per_Å2": {"W": [31.9, 31.9, 31.9], "B in the pure crystal": [19.6, 19.6, 19.6]}}}, "agreement": "At 300 K, 1e20 of these defects per cm³ lower the mean conductivity by 76% in r²SCAN, 77% in HSE06 and 76% in PBEsol. So the methods agree closely on the added resistivity, whose largest value is 1.05 times the smallest. Beside that of the B that it replaces, the guest's mean stiffness is 70% higher in r²SCAN, 63% higher in HSE06 and 63% higher in PBEsol. In every method the change of mass alone scatters more than that of the bonds. The lowest resonance is at 3.3 THz in r²SCAN, 3.2 THz in HSE06 and 3.0 THz in PBEsol.", "structure": {"host": {"cell_in_Å": {"r²SCAN": {"a": 4.532}, "HSE06": {"a": 4.516}, "PBEsol": {"a": 4.521}}, "sites_in_r²SCAN": [["B", "4a", 0.0, 0.0, 0.0], ["P", "4c", 0.25, 0.25, 0.25]], "starting_structure": "a measured one from the Crystallography Open Database"}, "the_guest's_place_in_r²SCAN_as_fractions_of_the_cell": [0.0, 0.0, 0.0], "nearby_atoms_in_r²SCAN_in_Å_from_the_guest_with_x_along_a_and_y_in_the_plane_of_a_and_b": [["W", 0.0, 0.0, 0.0], ["P", 1.28, 1.28, 1.28], ["P", -1.28, -1.28, 1.28], ["P", -1.28, 1.28, -1.28], ["P", 1.28, -1.28, -1.28], ["B", 2.32, 2.32, 0.0], ["B", -2.32, -2.32, 0.0], ["B", -2.32, 0.0, -2.32], ["B", 0.0, 2.32, -2.32], ["B", 2.32, 0.0, 2.32], ["B", 0.0, -2.32, 2.32], ["B", 2.32, -2.32, 0.0], ["B", 0.0, -2.32, -2.32], ["B", 2.32, 0.0, -2.32], ["B", -2.32, 2.32, 0.0], ["B", -2.32, 0.0, 2.32], ["B", 0.0, 2.32, 2.32]]}, "notes": {"on all the methods": ["These values are for this defect alone, spread at random, with no clusters or precipitates. The higher concentrations may be far more than the crystal can dissolve.", "A charged defect comes with free carriers or with other defects that balance its charge, and their own scattering is left out, as is any heat that carriers conduct. For a shallow dopant, the free carriers can scatter more than the dopant does.", "Spin–orbit coupling is left out.", "In r²SCAN, the added resistivity at 1e20 per cm³ changes by 0.4% without the finest mesh of wavevectors, by relaxation times, and by 3% if the second neighbours' own force constants come from the strain alone.", "In the small supercell, one k-point leaves a force of up to 0.23 eV/Å in r²SCAN on the structure that was relaxed with several. So the defect feels its periodic images strongly there, and the other methods' differences from r²SCAN are less sure.", "The pure crystal's own force constants and scattering rates were calculated once beforehand, in 77 core-hours, which the runs below leave out.", "VASP prints its BRMIX warning once in a charged cell's first, rough run, since that starts from neutral atoms' density. That one is harmless."], "on r²SCAN": ["Left free, it lost some of the symmetry of r²SCAN's structure in the small supercell, but gained only 2 meV by that. The single k-point lacks that symmetry too and is the likely cause, so it was relaxed again with the symmetry held, and that is the structure used."]}, "run_times": ["r²SCAN relaxation in VASP (64 atoms): 148 s on 32 vCPUs (AMD EPYC).", "r²SCAN relaxation in VASP, 3 runs (64 to 216 atoms): 30 to 1,013 s each on 16 vCPUs (AMD EPYC).", "r²SCAN force constants in VASP, 3 runs (64 to 216 atoms): 335 to 1,021 s each on 16 vCPUs (AMD EPYC, Intel Xeon).", "the change in the force constants, and the supercell's stability, 4 runs: 1 to 2 s each on 4 vCPUs (AMD EPYC, Intel Xeon).", "the change in the force constants, matched between the supercells, 3 runs: 1 to 2 s each on 4 vCPUs (Intel Xeon).", "the T-matrix, and the Boltzmann equation in phono3py, 3 runs: 272 to 373 s each on 16 vCPUs (AMD EPYC, Intel Xeon).", "the scattering's phase shifts, for any resonances, 3 runs: 75 to 90 s each on 16 vCPUs (Intel Xeon).", "HSE06 relaxation in VASP (64 atoms): 153 s on 16 vCPUs (AMD EPYC).", "HSE06 force constants in VASP (64 atoms): 760 s on 16 vCPUs (AMD EPYC).", "PBEsol relaxation in VASP (64 atoms): 43 s on 16 vCPUs (Intel Xeon).", "PBEsol force constants in VASP (64 atoms): 108 s on 16 vCPUs (AMD EPYC)."]}